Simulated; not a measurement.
{"formula": "Zn3InGaO6", "space_group": "R3m", "property": "shifts of the vibrations at Γ with pressure", "method": {"name": "harmonic modes at Γ, from force constants by perturbation theory in r²SCAN, in cells with 2% less and more volume, with the shape and atoms relaxed", "program": "The DFT code, with our own scripts for the modes and their slopes", "known_error": "In our tests on 14 insulators without moments, half of 62 measured slopes, all under 10 cm⁻¹ per GPa, were met within 0.4, and nine in ten within 1.1."}, "notes": ["A Grüneisen parameter is −d ln ν/d ln V, and a slope is that times the frequency over the bulk modulus, both at zero pressure and 0 K.", "In our tests, two codes' Grüneisen parameters differed by up to 0.15 for lines above 170 cm⁻¹, and mostly by up to 0.4 for those from 90 to 150, and none under 90 was compared. For a line near 90 cm⁻¹ that pressure softens fast, they were −5.9 and −4.4.", "Polar modes are taken at their transverse frequencies.", "The remaining notes are on the crystal's structure and ground state.", "The gap of an oxide of Zn, Cd, In or tetravalent Sn in r²SCAN is often half the real one."], "structure": {"cell": {"a": 3.288, "c": 41.393}, "sites": [["Zn", "3a", 0, 0, 0], ["Zn", "3a", 0, 0, 0.1243], ["Zn", "3a", 0, 0, 0.5197], ["In", "3a", 0, 0, 0.2599], ["Ga", "3a", 0, 0, 0.3955], ["O", "3a", 0, 0, 0.0624], ["O", "3a", 0, 0, 0.1719], ["O", "3a", 0, 0, 0.3481], ["O", "3a", 0, 0, 0.4431], ["O", "3a", 0, 0, 0.5671], ["O", "3a", 0, 0, 0.9528]], "relaxed_in": "r²SCAN", "starting_structure": "a calculated one from the Materials Project"}, "values": {"highest_mode_slope_cm-1_per_GPa": 5.7, "highest_mode_gruneisen_parameter": 1.5, "least_gruneisen_parameter_of_modes_from_50_cm-1": -1.8, "modes": [{"frequency_cm-1": 54, "symmetry": "E", "allowed_in": "Raman and infrared", "gruneisen_parameter": -1.8, "slope_cm-1_per_GPa": -0.6, "kinetic_energy_and_motion": "In 46%, Zn 22%, O 18%"}, {"frequency_cm-1": 69, "symmetry": "E", "allowed_in": "Raman and infrared", "gruneisen_parameter": -1.3, "slope_cm-1_per_GPa": -0.5, "kinetic_energy_and_motion": "Zn 73%, O 16%"}, {"frequency_cm-1": 100, "symmetry": "E", "allowed_in": "Raman and infrared", "gruneisen_parameter": -0.4, "slope_cm-1_per_GPa": -0.2, "kinetic_energy_and_motion": "Zn 86%"}, {"frequency_cm-1": 133, "symmetry": "A1", "allowed_in": "Raman and infrared", "gruneisen_parameter": 1.1, "slope_cm-1_per_GPa": 0.9, "kinetic_energy_and_motion": "In 36%, Ga 25%, O 23%"}, {"frequency_cm-1": 146, "symmetry": "E", "allowed_in": "Raman and infrared", "gruneisen_parameter": 0.4, "slope_cm-1_per_GPa": 0.4, "kinetic_energy_and_motion": "Ga 53%, Zn 38%"}, {"frequency_cm-1": 162, "symmetry": "A1", "allowed_in": "Raman and infrared", "gruneisen_parameter": 1.5, "slope_cm-1_per_GPa": 1.4, "kinetic_energy_and_motion": "Zn 76%, O 15%"}, {"frequency_cm-1": 242, "symmetry": "A1", "allowed_in": "Raman and infrared", "gruneisen_parameter": 1.5, "slope_cm-1_per_GPa": 2.2, "kinetic_energy_and_motion": "Zn 69%"}, {"frequency_cm-1": 251, "symmetry": "A1", "allowed_in": "Raman and infrared", "gruneisen_parameter": 1.33, "slope_cm-1_per_GPa": 2.0, "kinetic_energy_and_motion": "Zn 72%, In 26%"}, {"frequency_cm-1": 342, "symmetry": "E", "allowed_in": "Raman and infrared", "gruneisen_parameter": 1.37, "slope_cm-1_per_GPa": 2.8, "kinetic_energy_and_motion": "O 98%"}, {"frequency_cm-1": 350, "symmetry": "E", "allowed_in": "Raman and infrared", "gruneisen_parameter": 1.76, "slope_cm-1_per_GPa": 3.7, "kinetic_energy_and_motion": "O 82%, In 17%"}, {"frequency_cm-1": 358, "symmetry": "A1", "allowed_in": "Raman and infrared", "gruneisen_parameter": 1.32, "slope_cm-1_per_GPa": 2.8, "kinetic_energy_and_motion": "O 66%, Ga 31%"}, {"frequency_cm-1": 388, "symmetry": "E", "allowed_in": "Raman and infrared", "gruneisen_parameter": 2.39, "slope_cm-1_per_GPa": 5.5, "kinetic_energy_and_motion": "O 84%, Zn 15%; stretches Zn–O"}, {"frequency_cm-1": 417, "symmetry": "E", "allowed_in": "Raman and infrared", "gruneisen_parameter": 1.9, "slope_cm-1_per_GPa": 4.7, "kinetic_energy_and_motion": "O 87%; stretches Zn–O"}, {"frequency_cm-1": 424, "symmetry": "E", "allowed_in": "Raman and infrared", "gruneisen_parameter": 1.97, "slope_cm-1_per_GPa": 5.0, "kinetic_energy_and_motion": "O 87%; stretches Zn–O"}, {"frequency_cm-1": 485, "symmetry": "A1", "allowed_in": "Raman and infrared", "gruneisen_parameter": 1.12, "slope_cm-1_per_GPa": 3.2, "kinetic_energy_and_motion": "O 93%"}, {"frequency_cm-1": 559, "symmetry": "A1", "allowed_in": "Raman and infrared", "gruneisen_parameter": 1.11, "slope_cm-1_per_GPa": 3.7, "kinetic_energy_and_motion": "O 97%; stretches Ga–O and Zn–O"}, {"frequency_cm-1": 573, "symmetry": "A1", "allowed_in": "Raman and infrared", "gruneisen_parameter": 1.14, "slope_cm-1_per_GPa": 3.9, "kinetic_energy_and_motion": "O 89%; stretches Zn–O and Ga–O"}, {"frequency_cm-1": 579, "symmetry": "E", "allowed_in": "Raman and infrared", "gruneisen_parameter": 1.86, "slope_cm-1_per_GPa": 6.4, "kinetic_energy_and_motion": "O 87%; stretches Ga–O"}, {"frequency_cm-1": 621, "symmetry": "A1", "allowed_in": "Raman and infrared", "gruneisen_parameter": 1.37, "slope_cm-1_per_GPa": 5.1, "kinetic_energy_and_motion": "O 88%; stretches Zn–O"}, {"frequency_cm-1": 638, "symmetry": "A1", "allowed_in": "Raman and infrared", "gruneisen_parameter": 1.5, "slope_cm-1_per_GPa": 5.7, "kinetic_energy_and_motion": "O 94%; stretches Zn–O"}], "bulk_modulus_GPa": 168, "percent_change_of_axes_for_1_percent_of_volume": {"a": 0.34, "c": 0.33}}, "ground_state": {"method": "r²SCAN", "program": "dft", "energy_above_hull_meV_per_atom": 14, "magnetic_order": "none"}, "notes_on_the_results": {"notes": ["A separate calculation of its harmonic spectrum, by frozen waves, found no imaginary mode at its own wavevectors."]}, "run_times": {"this_property": ["r²SCAN relaxation in a fixed cell, 5 runs (11 atoms, 361 k-points): from 7 s (1 step) to 12 s (5 steps) on 16 vCPUs (AMD EPYC), summing to 50 s.", "r²SCAN DFPT Γ-point phonons with their ground state, 3 runs (11 atoms, 128 k-points): 19 to 67 s each on 16 vCPUs, summing to 1.9 min.", "Together these used 44 vCPU-minutes."]}}